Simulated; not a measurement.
{"material": "amorphous SiO₂/largely crystalline HfO₂ with an oxide layer of 50% Gd and 50% Ge", "family": "dipole layers between amorphous silica and largely crystalline hafnia", "design": {"dopant": "Ge", "codopant": "Gd", "share": 50}, "added_cations_1e14_per_cm2": {"Gd": 3.63, "Ge": 3.63}, "method": "Learned potentials made this structure. NEP89 quenched the two films, and PET-MAD relaxed them, and then, with every mass set to 25 u, melted the middle of the stack at 5000 K, held it at 3200 K for 4.5 ps, cooled it to 1400 K in 9 ps and then to 100 K, and relaxed it. r²SCAN in VASP at 420 eV (PAW, Γ point, dipole correction) then relaxed it for up to 12 steps, towards 0.12 eV/Å. Atoms tagged 0 stayed where the potentials put them, and those tagged 2 moved as one body. A threshold shift is the vacuum step of a blank, which is the same stack with a layer of HfO₂, less this stack's. The learned potential is poor for open 4f shells, so it melted Y in place of Gd, and only the DFT relaxation tells the two apart. There Gd is trivalent, with its 4f electrons held in the core, so their levels are left out of the gap. Our DFT code has no PAW file of Eu, Gd or Yb with 4f in the core, so VASP calculated these cells. The undoped ones are our DFT code's.", "check_against_measurements": "This method missed its check: for six elements, differences between mean shifts were 0.32 V off, where 0.25 was allowed and predicting no change gives 0.44. That supports a large change's direction, and not its size. The other quantities are unchecked. Measured with Gd alone, in other stacks: about −0.35 V from a cap of unknown dose, though +0.11 V without the gate's silicon overlayer (Caraveo-Frescas et al., Applied Physics Letters, 2012). No measured shift was compared for Ge.", "limits": "There is no silicon channel, gate metal or fixed charge, and the layer was put at the interface by hand. The potentials have no explicit long-range electrostatics. PET-MAD's energies favour large dipoles more than r²SCAN's do, so it probably exaggerates differences between layers. The slab's free faces can set its gap. The melt's height is fixed by an assumed volume for each oxide, which the added thickness mostly repeats.", "note": "This is one small glass. Its step scatters from glass to glass by 0.6 to 1.2 V, depending on the layer, so only the mean of many is a prediction. A state's shares are of its weight inside VASP's PAW spheres, and another division would give other shares.", "zero_of_the_shifts": "The blank only adds HfO₂ to HfO₂, which should shift nothing, yet its vacuum step lies 0.26 ± 0.05 V from that of the stack with no layer, for an unknown cause. So the zero of these shifts is unsure by about that much, and those from the blank were mostly more negative than the measured ones.", "threshold_shift_of_all_cells_V": {"mean": -0.28, "standard_error": 0.069, "cells": 125, "mean_from_the_stack_with_no_layer": -0.024}, "r2SCAN": {"vacuum_step_hafnia_less_silica_eV": -1.271, "slab_gap_eV": 3.831, "highest_filled_state_shares": {"Si": 0.0, "O": 0.9, "Hf": 0.09, "Gd": 0.01, "Ge": 0.0}, "lowest_empty_state_shares": {"Si": 0.03, "O": 0.45, "Hf": 0.11, "Gd": 0.12, "Ge": 0.28}, "threshold_shift_V": -0.101, "largest_force_left_eV_per_angstrom": 0.058, "dopants": {"Gd": {"effective_coordination_number": 5.92, "oxygen_bond_angstrom": 2.308, "share_of_its_oxygens_on_Si": 0.53, "share_of_its_oxygens_on_Hf": 0.35}, "Ge": {"effective_coordination_number": 3.96, "oxygen_bond_angstrom": 1.761, "share_of_its_oxygens_on_Si": 0.29, "share_of_its_oxygens_on_Hf": 0.36}}, "Si_O_Si_bridges": 43, "oxygens_on_one_Si": 11, "O_O_bonds": 0}, "structure_from_the_learned_potentials": {"cell_angstrom": [10.5, 10.5, 29.0], "elements": "Si Si Si O Si O Si O O O O Si Si Si Si O O Si O Si Si O O Si O Si O O Si O O Si O Si O Si Si O Si Si Si O O O O O O O O Si O O O O Si O O O O O O O O O O O O O O O O O O Hf Hf O O O O O O O O O Hf O O O O O O O O Hf O O O Hf O Hf O O Hf O Hf Hf Hf O O O Hf O O Hf Hf O O Hf O O Hf Hf O O O Hf Hf O O Hf Hf O Hf O O O O Hf Hf O O Hf O O O O O O O Gd O O Gd O Gd O Gd O O O Ge Ge O O Ge Ge", "tags": "1011110001110111010111011010011010000100011100000101010010010000010101112111121121112221222121112212112211222222221122221121211112112121121212211111111111111111111111", "positions_angstrom": [[2.715, 5.317, 11.074], [4.583, 10.281, 6.158], [5.599, 6.024, 11.299], [0.856, 8.536, 9.777], [9.406, 6.436, 16.349], [8.168, 3.841, 10.138], [7.96, 3.932, 8.544], [3.571, 0.845, 5.4], [2.392, 4.998, 7.662], [1.118, 2.694, 14.715], [5.783, 6.695, 9.775], [10.199, 5.981, 11.901], [2.43, 1.911, 5.917], [3.166, 0.933, 11.42], [4.528, 3.137, 10.441], [2.746, 1.027, 9.848], [4.439, 0.126, 7.761], [1.029, 1.522, 13.576], [9.932, 1.533, 7.416], [7.951, 4.203, 11.69], [9.487, 0.824, 11.5], [3.946, 5.843, 12.012], [4.771, 2.489, 8.939], [1.263, 9.115, 11.245], [5.518, 4.336, 10.776], [3.667, 1.329, 8.562], [2.931, 6.404, 9.866], [2.744, 3.464, 5.489], [8.448, 7.494, 6.715], [1.017, 0.051, 14.294], [2.812, 9.785, 11.46], [3.612, 7.319, 6.445], [1.246, 5.501, 11.708], [7.721, 10.218, 5.976], [0.664, 5.128, 5.796], [2.115, 6.365, 8.493], [6.062, 6.389, 8.183], [7.265, 3.125, 12.677], [2.249, 4.91, 6.037], [8.604, 1.15, 8.27], [9.87, 1.815, 5.812], [3.018, 3.8, 10.597], [9.509, 6.824, 10.635], [9.438, 4.582, 12.185], [9.361, 3.34, 5.475], [0.924, 1.578, 5.348], [7.606, 2.42, 8.085], [9.434, 7.773, 7.993], [8.337, 8.736, 5.674], [10.252, 7.396, 9.318], [4.711, 6.505, 7.323], [4.57, 1.784, 11.424], [7.852, 10.403, 7.589], [10.489, 10.045, 11.58], [9.651, 4.77, 6.218], [9.295, 4.494, 7.791], [0.591, 6.124, 8.857], [6.132, 10.405, 5.631], [3.072, 6.178, 5.389], [10.325, 1.876, 12.462], [4.128, 8.732, 5.859], [7.008, 7.414, 7.408], [8.808, 6.131, 5.884], [6.715, 4.896, 8.173], [2.352, 7.602, 7.455], [9.738, 6.935, 13.113], [8.712, 0.802, 5.233], [1.462, 8.039, 12.411], [2.51, 1.845, 7.544], [9.051, 0.984, 9.897], [7.132, 5.596, 11.954], [2.325, 1.601, 12.588], [8.634, 1.629, 23.694], [2.946, 6.753, 19.645], [8.291, 10.398, 19.599], [7.172, 4.957, 19.528], [4.03, 6.57, 17.813], [8.604, 3.38, 21.739], [5.308, 9.117, 16.202], [1.727, 10.458, 18.048], [0.949, 8.615, 23.767], [4.497, 8.609, 19.919], [7.201, 1.819, 19.696], [1.896, 1.64, 19.921], [4.758, 5.118, 22.223], [8.637, 8.622, 23.703], [8.601, 10.369, 21.747], [2.028, 4.993, 19.904], [5.878, 3.371, 21.927], [3.388, 1.622, 23.706], [8.607, 6.88, 21.738], [4.503, 1.576, 20.091], [0.634, 6.874, 21.938], [2.982, 3.355, 19.637], [4.438, 3.38, 18.209], [0.396, 6.104, 15.784], [3.389, 8.613, 23.694], [7.348, 6.871, 23.32], [1.955, 8.652, 19.857], [10.014, 5.126, 22.225], [9.602, 5.149, 20.107], [8.818, 7.602, 15.417], [7.342, 3.375, 23.32], [3.355, 6.851, 21.746], [8.294, 6.851, 19.575], [3.084, 10.368, 19.661], [10.014, 8.621, 22.236], [3.348, 10.374, 21.749], [3.349, 3.362, 21.74], [3.387, 5.109, 23.7], [10.014, 1.623, 22.232], [0.947, 1.624, 23.762], [0.944, 5.124, 23.758], [7.345, 10.373, 23.328], [5.751, 8.753, 18.254], [9.431, 7.055, 17.883], [0.626, 3.373, 21.941], [2.099, 10.369, 23.337], [6.198, 8.619, 23.751], [0.627, 10.371, 21.954], [8.526, 3.473, 19.692], [5.556, 5.153, 18.315], [6.193, 5.122, 23.749], [4.328, 0.002, 18.072], [8.634, 5.13, 23.69], [2.306, 6.439, 16.38], [5.657, 1.648, 18.393], [6.648, 6.908, 18.073], [6.869, 10.468, 18.067], [2.097, 6.865, 23.33], [0.523, 8.642, 18.384], [2.796, 7.629, 14.848], [4.757, 1.623, 22.229], [9.702, 8.546, 20.056], [6.195, 1.628, 23.753], [9.748, 1.683, 20.099], [7.223, 8.656, 19.76], [4.765, 8.617, 22.227], [0.464, 1.52, 18.452], [5.873, 10.372, 21.943], [1.516, 6.834, 18.209], [2.098, 3.369, 23.328], [5.88, 6.868, 21.929], [4.569, 5.244, 20.051], [6.729, 3.29, 17.298], [9.38, 2.928, 17.811], [1.161, 8.638, 16.438], [5.694, 7.398, 12.3], [3.406, 1.624, 15.872], [2.991, 10.035, 15.977], [8.443, 5.106, 16.188], [8.173, 0.622, 12.455], [3.683, 8.053, 12.91], [7.132, 9.152, 13.96], [7.595, 7.192, 13.569], [2.927, 4.632, 15.842], [0.382, 8.35, 14.433], [8.642, 2.44, 15.032], [9.702, 10.379, 18.166], [6.321, 1.163, 14.681], [2.369, 2.99, 15.972], [8.293, 3.368, 16.47], [1.701, 2.938, 17.654], [4.248, 9.9, 13.946], [7.639, 1.765, 13.707], [5.832, 9.946, 14.706]]}, "structure_after_r2SCAN": {"cell_angstrom": [10.5, 10.5, 29.0], "elements": "Si Si Si O Si O Si O O O O Si Si Si Si O O Si O Si Si O O Si O Si O O Si O O Si O Si O Si Si O Si Si Si O O O O O O O O Si O O O O Si O O O O O O O O O O O O O O O O O O Hf Hf O O O O O O O O O Hf O O O O O O O O Hf O O O Hf O Hf O O Hf O Hf Hf Hf O O O Hf O O Hf Hf O O Hf O O Hf Hf O O O Hf Hf O O Hf Hf O Hf O O O O Hf Hf O O Hf O O O O O O O Gd O O Gd O Gd O Gd O O O Ge Ge O O Ge Ge", "tags": "1011110001110111010111011010011010000100011100000101010010010000010101112111121121112221222121112212112211222222221122221121211112112121121212211111111111111111111111", "positions_angstrom": [[2.699, 5.305, 11.077], [4.583, 10.281, 6.158], [5.583, 6.025, 11.271], [0.79, 8.639, 9.702], [9.335, 6.622, 16.208], [8.182, 3.838, 10.128], [7.96, 3.932, 8.544], [3.571, 0.845, 5.4], [2.392, 4.998, 7.662], [1.086, 2.916, 14.578], [5.758, 6.716, 9.757], [10.196, 5.991, 11.916], [2.43, 1.911, 5.917], [3.15, 0.986, 11.424], [4.531, 3.147, 10.43], [2.75, 1.044, 9.845], [4.439, 0.126, 7.761], [1.002, 1.705, 13.492], [9.932, 1.533, 7.416], [7.942, 4.244, 11.658], [9.45, 0.849, 11.474], [3.94, 5.817, 12.002], [4.771, 2.489, 8.939], [1.184, 9.158, 11.188], [5.522, 4.347, 10.754], [3.667, 1.329, 8.562], [2.912, 6.413, 9.878], [2.744, 3.464, 5.489], [8.448, 7.494, 6.715], [1.008, 0.261, 14.258], [2.693, 9.865, 11.47], [3.612, 7.319, 6.445], [1.236, 5.464, 11.727], [7.721, 10.218, 5.976], [0.664, 5.128, 5.796], [2.115, 6.365, 8.493], [6.062, 6.389, 8.183], [7.179, 3.197, 12.618], [2.249, 4.91, 6.037], [8.604, 1.15, 8.27], [9.87, 1.815, 5.812], [3.016, 3.801, 10.566], [9.536, 6.843, 10.639], [9.423, 4.59, 12.183], [9.361, 3.34, 5.475], [0.924, 1.578, 5.348], [7.606, 2.42, 8.085], [9.434, 7.773, 7.993], [8.337, 8.736, 5.674], [10.248, 7.419, 9.312], [4.711, 6.505, 7.323], [4.579, 1.796, 11.418], [7.852, 10.403, 7.589], [10.391, 10.02, 11.648], [9.651, 4.77, 6.218], [9.295, 4.494, 7.791], [0.593, 6.147, 8.863], [6.132, 10.405, 5.631], [3.072, 6.178, 5.389], [10.302, 1.937, 12.361], [4.128, 8.732, 5.859], [7.008, 7.414, 7.408], [8.808, 6.131, 5.884], [6.715, 4.896, 8.173], [2.352, 7.602, 7.455], [9.678, 6.93, 13.117], [8.712, 0.802, 5.233], [1.39, 8.0, 12.264], [2.51, 1.845, 7.544], [9.052, 0.973, 9.877], [7.141, 5.645, 11.88], [2.309, 1.745, 12.529], [8.455, 1.854, 23.456], [2.801, 6.977, 19.45], [8.125, 10.631, 19.361], [7.016, 5.159, 19.271], [3.889, 6.82, 17.628], [8.425, 3.604, 21.501], [5.203, 9.224, 16.017], [1.56, 10.677, 17.85], [0.77, 8.84, 23.529], [4.34, 8.829, 19.726], [7.033, 2.062, 19.413], [1.72, 1.85, 19.719], [4.579, 5.342, 21.986], [8.458, 8.846, 23.465], [8.422, 10.593, 21.509], [1.913, 5.201, 19.684], [5.699, 3.595, 21.689], [3.209, 1.846, 23.468], [8.428, 7.104, 21.5], [4.335, 1.784, 19.84], [0.455, 7.098, 21.7], [2.824, 3.553, 19.414], [4.31, 3.611, 18.02], [0.308, 6.205, 15.696], [3.21, 8.837, 23.456], [7.169, 7.095, 23.082], [1.805, 8.89, 19.665], [9.835, 5.35, 21.987], [9.423, 5.366, 19.899], [8.833, 7.878, 15.336], [7.163, 3.6, 23.082], [3.176, 7.075, 21.508], [8.118, 7.055, 19.37], [2.924, 10.594, 19.44], [9.835, 8.845, 21.998], [3.169, 10.599, 21.511], [3.17, 3.586, 21.502], [3.208, 5.333, 23.462], [9.835, 1.847, 21.994], [0.768, 1.848, 23.524], [0.765, 5.348, 23.52], [7.166, 10.597, 23.09], [5.605, 8.957, 18.071], [9.303, 7.198, 17.741], [0.447, 3.597, 21.703], [1.92, 10.593, 23.099], [6.019, 8.843, 23.513], [0.448, 10.595, 21.716], [8.363, 3.695, 19.476], [5.388, 5.382, 18.108], [6.014, 5.346, 23.511], [4.18, 0.174, 17.856], [8.455, 5.354, 23.452], [2.184, 6.665, 16.251], [5.488, 1.861, 18.131], [6.505, 7.118, 17.868], [6.704, 10.678, 17.856], [1.918, 7.089, 23.092], [0.383, 8.856, 18.214], [2.7, 7.819, 14.714], [4.578, 1.847, 21.991], [9.542, 8.771, 19.838], [6.016, 1.852, 23.515], [9.571, 1.904, 19.87], [7.078, 8.879, 19.532], [4.586, 8.841, 21.989], [0.313, 1.737, 18.249], [5.694, 10.596, 21.705], [1.368, 7.056, 18.064], [1.919, 3.593, 23.09], [5.701, 7.092, 21.691], [4.434, 5.494, 19.84], [6.572, 3.516, 17.02], [9.255, 3.207, 17.61], [1.086, 8.771, 16.292], [5.657, 7.386, 12.284], [3.402, 1.87, 15.763], [2.907, 10.235, 15.794], [8.28, 5.362, 15.882], [8.129, 0.699, 12.415], [3.64, 8.115, 12.789], [7.052, 9.185, 13.797], [7.513, 7.152, 13.629], [2.882, 4.872, 15.722], [0.284, 8.554, 14.264], [8.602, 2.581, 14.914], [9.55, 10.606, 17.962], [6.292, 1.227, 14.627], [2.339, 3.224, 15.831], [8.166, 3.609, 16.259], [1.588, 3.14, 17.478], [4.2, 10.064, 13.735], [7.58, 1.852, 13.638], [5.773, 10.025, 14.529]]}, "run_times": ["melt and quench of 2 cells with the learned potential PET-MAD, 64 runs (166 atoms): 2,104 to 4,694 s each on 4 vCPUs (AMD EPYC, Intel Xeon).", "r²SCAN relaxation in VASP, 128 runs (166 atoms): 551 to 18,823 s each on 16 vCPUs (AMD EPYC, Intel Xeon).", "HSE06 single point in VASP, 4 runs (166 atoms): 1,430 to 2,333 s each on 16 vCPUs (AMD EPYC, Intel Xeon)."]}